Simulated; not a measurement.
{"formula": "NaBe2GaCl6", "space_group": "C2/c", "property": "electric field gradients and quadrupole couplings", "method": {"name": "r²SCAN", "program": "dft", "known_error": "In our tests on 74 crystals, 83 quadrupole couplings of various elements lay typically 10% from the measured ones, and within 25% four times in five, though small ones can be far off."}, "notes": ["The gradients are for atoms at rest. Vzz is the tensor's principal value of largest size. A coupling is the size of eQVzz/h, for the isotope's tabulated quadrupole moment Q (Stone, IAEA, INDC(NDS)-0833, 2021). A site's number counts its element's sites in the structure's order.", "The remaining notes are on the crystal's structure and ground state.", "The gap of a halide in r²SCAN is typically 25 to 35% too narrow, by our tests."], "caution": "Some of these results are doubtful; see the notes after them.", "structure": {"cell": {"a": 12.505, "b": 11.507, "c": 6.54, "beta": 105.52}, "sites": [["Na", "4e", 0, 0.1045, 0.25], ["Be", "8f", 0.2136, 0.4138, 0.2533], ["Ga", "4e", 0, 0.6959, 0.25], ["Cl", "8f", 0.1213, 0.0852, 0.6653], ["Cl", "8f", 0.1509, 0.2575, 0.1694], ["Cl", "8f", 0.1485, 0.4688, 0.504]], "relaxed_in": "r²SCAN", "starting_structure": "a calculated one from the Alexandria database"}, "values": {"sites": {"Na": {"Vzz_1e21_V_per_m2": 0.28, "asymmetry": 0.82, "isotope": "23Na", "quadrupole_coupling_size_MHz": 0.709, "highest_NQR_line_MHz": 0.392}, "Be": {"Vzz_1e21_V_per_m2": -0.27, "asymmetry": 0.63, "isotope": "9Be", "quadrupole_coupling_size_MHz": 0.349, "highest_NQR_line_MHz": 0.185}, "Ga": {"Vzz_1e21_V_per_m2": -2.76, "asymmetry": 0.59, "isotope": "69Ga", "quadrupole_coupling_size_MHz": 11.4, "highest_NQR_line_MHz": 6.04}, "Cl1": {"Vzz_1e21_V_per_m2": 9.24, "asymmetry": 0.25, "Vzz_axis": "towards a neighbouring Be", "isotope": "35Cl", "quadrupole_coupling_size_MHz": 18.2, "highest_NQR_line_MHz": 9.21}, "Cl2": {"Vzz_1e21_V_per_m2": 9.4, "asymmetry": 0.36, "Vzz_axis": "towards a neighbouring Be", "isotope": "35Cl", "quadrupole_coupling_size_MHz": 18.6, "highest_NQR_line_MHz": 9.48}, "Cl3": {"Vzz_1e21_V_per_m2": 11.5, "asymmetry": 0.51, "Vzz_axis": "at 27° to its shortest bond (to Be)", "isotope": "35Cl", "quadrupole_coupling_size_MHz": 22.8, "highest_NQR_line_MHz": 11.9}}}, "ground_state": {"method": "r²SCAN", "program": "dft", "energy_above_hull_meV_per_atom": 63, "magnetic_order": "none"}, "notes_on_the_results": {"notes": ["By Löwdin's projections, Cl1's p orbital along the axis of Vzz holds 1.70 electrons, and the two across it 1.89 each on average; Cl2's p orbital along the axis of Vzz holds 1.70 electrons, and the two across it 1.87 each on average; Cl3's p orbital along the axis of Vzz holds 1.61 electrons, and the two across it 1.85 each on average. These counts move charge from anions to cations, so they compare only between sites with like neighbours, and to about 0.03 electron. In our tests such counts followed large changes of a gradient, but not always those of about 10%.", "Where the asymmetry is near 1, Vzz's sign and axis say little."]}, "run_times": {"this_property": ["r²SCAN single point with electric field gradients (20 atoms, 90 k-points): 5 s on 16 vCPUs (Intel Xeon).", "r²SCAN single point (20 atoms, 90 k-points): 16 s on 16 vCPUs (Intel Xeon).", "Together these used 5.6 vCPU-minutes."]}}